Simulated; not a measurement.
{"reaction": "GaCpMe2 → GaMe2 + Cp", "what": "Loss of Cp from (cyclopentadienyl)dimethylgallium as a radical, in the gas", "ligands": {"Cp": "cyclopentadienyl", "Me": "methyl"}, "about": "Each species is calculated as one uncharged molecule in vacuum, in its lowest form found, whatever its form in a real solid, liquid or vapour. Molecules are chosen to fill series, and some have never been made.", "series": ["Loss of Cp from MCpMe2 as a radical, in the gas", "Loss of X from GaMe2X as a radical, in the gas", "Loss of Cp from GaCpZ2 as a radical, in the gas"], "method": {"program": "The DFT code, in Gaussian basis sets, with all electrons and scalar relativity (X2C).", "structures": "Shapes, conformers and spins were searched with the learned potential OrbMol-v2. The lowest few of each spin were then relaxed in PBE0-D3(BJ), which also gave the harmonic vibrations. That used x2c-TZVPPall on C and H, and the energies' basis on other atoms.", "energies": "Single points on those structures, each with a search for lower electronic states, in x2c-TZVPPall (quadruple zeta from K on) with added diffuse functions, and with no counterpoise correction. Open shells are unrestricted, and so is a singlet where that lowers it. Each species has the spin that is lowest in ωB97M-V, which is the main method. ωB97M(2) is a double hybrid.", "CCSD(T)": "On restricted Hartree–Fock orbitals, in x2c-TZVPPall, plus MP2's change on going to x2c-QZVPPall with added diffuse functions. Hf to Hg instead have cc-pwCVTZ-PP and cc-pwCVQZ-PP, with core potentials. The valence is correlated, with any shells just under it, and the rest is frozen. It isn't extrapolated to a complete basis.", "thermal_terms": "An ideal gas at 1 bar, of rigid rotors with PBE0-D3(BJ)'s unscaled harmonic vibrations. The entropy of modes under about 100 cm⁻¹ is damped by Grimme's formula. Only one conformer counts, so entropies and free energies of floppy molecules are rough. All the methods share these terms, and the spin–orbit shift.", "charges_and_bond_orders": "Intrinsic charges and spin populations come from the DFT code's own form of intrinsic atomic orbitals, and bond orders are Wiberg–Mayer indices in similar orbitals.", "spin_orbit_coupling": "Only degenerate radicals' first-order lowering is counted, from their PBE0 orbitals, or for a free atom from the DFT code's built-in PBE atom."}, "check_against_measurements": "This reaction counts as unchecked, as the check had too few cases like it. On 36 measured main-group bond enthalpies (nearly all to H, halogens or alkyls, and none of them to Ga or In), ωB97M-V is off by a mean of 10 kJ/mol (3.1%), and passes the marks that were set beforehand.", "check_of_the_search": "Of 139 random reactions that were searched again, with 2.5 times the effort and other random starts, 0 of 263 species and 2 of 32 saddles came out over 4 kJ/mol lower. The largest fall in a barrier was 41 kJ/mol (13%). The reaction enthalpies moved by a mean of 0.1 kJ/mol (0.04%). That leaves out 1 whose repeat hadn't ended.", "products_less_reactants": {"enthalpy_at_298_K_kJ_per_mol": {"ωB97M-V": 287.8, "PBE0-D3(BJ)": 285.9, "r²SCAN-D4": 278.2, "ωB97M(2)": 299.0, "CCSD(T)": 297.2}, "agreement": "The 5 values agree on its sign. They span 21 kJ/mol, or 7% of ωB97M-V's.", "its_parts_kJ_per_mol": {"ωB97M-V electronic energy": 302.4, "spin–orbit shift": 0.0, "PBE0-D3(BJ) zero-point energy": -18.5, "heating to 298 K": 3.9}, "PBE0-D3(BJ)_entropy_at_298_K_J_per_mol_K": 194, "ωB97M-V_Gibbs_energy_at_1_bar_kJ_per_mol": {"298 K": 230, "500 K": 191, "700 K": 153}, "D3(BJ)_dispersion's_part_of_PBE0's_value_kJ_per_mol": 14.0}, "the_broken_bond_in_PBE0-D3(BJ)": {"ligand": "Cp", "binds": "by 2 of its 5 possible donor atoms", "distances_Å": {"Ga–C": [2.177, 2.178, 2.846, 2.847, 3.187]}, "sum_of_those_bonds'_orders": 1.0, "ligand's_intrinsic_charge_e": -0.34, "ligand's_Bader_charge_e": -0.49, "electronic_energy_to_part_the_unrelaxed_fragments_kJ_per_mol": 327, "their_relaxation_afterwards_kJ_per_mol": {"the rest": -3, "the ligand": -23}}, "ceilings_on_the_rate": {"method": "A rough ceiling, as no path was searched: the equilibrium constant, times the rate at which the two products would rejoin if every collision of hard spheres 5 Å across did so, and at most kT/h. A barrier to rejoining, a change of spin or the need to line up makes the real rate lower, perhaps by powers of ten. It's the forward rate alone, in the high-pressure limit, so a small molecule at a reactor's pressure can be far slower, and a surface far faster. The rates aren't checked against measurements, and an error of 10 kJ/mol changes one 8-fold at 300 °C. The methods share their entropies, whose error can be tenfold too, and isn't in the spread.", "200 °C": {"log10_of_the_rate_per_s": {"PBE0-D3(BJ)": -11.7, "r²SCAN-D4": -10.8, "ωB97M(2)": -13.1, "CCSD(T)": -12.9}, "spread_across_methods_in_powers_of_ten": 2.3, "in_ωB97M-V": {"set_by": "the products' parting", "ΔH_kJ_per_mol": 287, "log10_of_the_prefactor_of_exp(−ΔH/RT)_per_s": 19.8}}, "300 °C": {"log10_of_the_rate_per_s": {"PBE0-D3(BJ)": -6.2, "r²SCAN-D4": -5.5, "ωB97M(2)": -7.4, "CCSD(T)": -7.3}, "spread_across_methods_in_powers_of_ten": 1.9, "in_ωB97M-V": {"set_by": "the products' parting", "ΔH_kJ_per_mol": 287, "log10_of_the_prefactor_of_exp(−ΔH/RT)_per_s": 19.7}}, "400 °C": {"log10_of_the_rate_per_s": {"PBE0-D3(BJ)": -2.4, "r²SCAN-D4": -1.8, "ωB97M(2)": -3.4, "CCSD(T)": -3.3}, "spread_across_methods_in_powers_of_ten": 1.6, "in_ωB97M-V": {"set_by": "the products' parting", "ΔH_kJ_per_mol": 286, "log10_of_the_prefactor_of_exp(−ΔH/RT)_per_s": 19.6}}}, "species": [{"species": "GaCpMe2", "name": "(cyclopentadienyl)dimethylgallium", "formula": "C7H11Ga", "spin": "singlet", "starts_relaxed": {"by the learned potential": 24, "by DFT, until clearly higher": 2}, "in_PBE0-D3(BJ)": {"bonds_to_the_centre": [{"ligand": "Cp", "count": 1, "binds": "by 2 of its 5 possible donor atoms", "distances_Å": {"Ga–C": [2.177, 2.178, 2.846, 2.847, 3.187]}, "sum_of_those_bonds'_orders": 1.0, "ligand's_intrinsic_charge_e": -0.34}, {"ligand": "Me", "count": 1, "distances_Å": {"Ga–C": 1.963}, "bond_order": 0.87, "relaxed_force_constant_N_per_m": 227, "ligand's_intrinsic_charge_e": -0.3}, {"ligand": "Me", "count": 1, "distances_Å": {"Ga–C": 1.946}, "bond_order": 0.91, "relaxed_force_constant_N_per_m": 240, "ligand's_intrinsic_charge_e": -0.27}], "angles_degrees": {"C–Ga–C": [126], "C–Ga–Cp": [113, 121]}, "centre's_charge_e": {"intrinsic": 0.91, "Bader": 1.31}, "dipole_moment_D": 1.12, "highest_filled_level_eV": -6.52, "orbital_gap_eV": 5.91, "zero_point_energy_kJ_per_mol": 406.9, "entropy_at_298_K_J_per_mol_K": 415, "strongest_harmonic_infrared_bands_[cm⁻¹,km/mol]": [[358, 34], [545, 35], [778, 229], [819, 94], [1015, 38]], "atoms_Å": "Ga 0.000 0.000 0.000; C 0.271 -0.019 -2.160; C -0.921 0.567 -2.633; C -1.961 -0.352 -2.488; C -1.451 -1.522 -1.920; C -0.068 -1.354 -1.704; H 1.275 0.349 -2.323; H -1.008 1.573 -3.018; H -3.001 -0.166 -2.716; H -2.017 -2.404 -1.661; H 0.645 -2.135 -1.475; C 1.720 -0.117 0.939; H 2.498 -0.549 0.308; H 2.045 0.875 1.258; H 1.621 -0.733 1.836; C -1.672 0.677 0.730; H -1.542 1.717 1.037; H -1.944 0.100 1.617; H -2.480 0.618 0.004"}}, {"species": "GaMe2", "name": "dimethylgallium", "formula": "C2H6Ga", "spin": "doublet", "⟨S²⟩_in_ωB97M-V": 0.752, "starts_relaxed": {"by the learned potential": 16, "by DFT, until clearly higher": 1}, "in_PBE0-D3(BJ)": {"bonds_to_the_centre": [{"ligand": "Me", "count": 2, "distances_Å": {"Ga–C": 1.987}, "bond_order": 0.91, "relaxed_force_constant_N_per_m": 194, "ligand's_intrinsic_charge_e": -0.29}], "angles_degrees": {"C–Ga–C": [119]}, "centre's_charge_e": {"intrinsic": 0.59, "Bader": 0.81}, "centre's_intrinsic_spin_population": 0.76, "dipole_moment_D": 0.6, "highest_filled_level_eV": -4.92, "orbital_gap_eV": 3.0, "zero_point_energy_kJ_per_mol": 183.1, "entropy_at_298_K_J_per_mol_K": 323, "strongest_harmonic_infrared_bands_[cm⁻¹,km/mol]": [[501, 15], [542, 47], [774, 46], [3034, 21], [3117, 23]], "atoms_Å": "Ga 0.000 0.000 0.000; C -1.288 1.513 0.033; H -2.284 1.221 0.361; H -0.901 2.288 0.702; H -1.352 1.936 -0.973; C 1.880 0.365 -0.533; H 2.501 -0.528 -0.547; H 2.306 1.087 0.170; H 1.880 0.819 -1.527"}}, {"species": "Cp", "name": "cyclopentadienyl radical", "formula": "C5H5", "smiles": "[CH]1C=CC=C1", "spin": "doublet", "⟨S²⟩_in_ωB97M-V": 0.767}], "run_times": ["search over shapes, conformers and spins, with the learned potential OrbMol-v2, 3 runs (9 to 19 atoms): 20 to 122 s each on 4 vCPUs (AMD EPYC).", "PBE0-D3(BJ) relaxations and vibrations, in the DFT code (19 atoms): 225 s on 8 vCPUs (AMD EPYC).", "single points in four functionals, with PBE0's charges and bond orders, in the DFT code (19 atoms): 119 s on 8 vCPUs (AMD EPYC).", "PBE0-D3(BJ) relaxations and vibrations, in the DFT code, 2 runs (9 to 10 atoms): 28 to 87 s each on 4 vCPUs (AMD EPYC).", "single points in four functionals, with PBE0's charges and bond orders, in the DFT code, 2 runs (9 to 10 atoms): 54 to 61 s each on 4 vCPUs (AMD EPYC).", "CCSD(T) in a triple-zeta basis, and MP2 in a quadruple-zeta one, in the DFT code (19 atoms): 459 s on 16 vCPUs (AMD EPYC).", "CCSD(T) in a triple-zeta basis, and MP2 in a quadruple-zeta one, in the DFT code, 2 runs (9 to 10 atoms): 42 to 66 s each on 8 vCPUs (AMD EPYC).", "PBE0-D3(BJ) single points of the two unrelaxed fragments, in the DFT code (9 atoms): 10 s on 4 vCPUs (AMD EPYC)."]}